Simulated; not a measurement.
{"formula": "CaPbO3", "space_group": "Pnma", "property": "Bader charges", "method": {"name": "r²SCAN, with Bader's analysis of the density", "program": "our DFT code", "known_error": "In our tests on over 100 crystals, our DFT code's and VASP's mean charges of an element differed by 0.01 e in the median, and by about 0.3 e at most, in perchlorates, where our DFT code's match a calculation with all the electrons."}, "notes": ["A Bader charge is not an oxidation state: in a salt it's usually smaller, and in an alloy it also counts how the atoms share the space.", "Our own script averages the atoms' charges, and gives any maximum of the density on a bond between two like atoms of a non-metal or metalloid to those atoms.", "The values leave out spin–orbit coupling.", "The remaining notes are on the crystal's structure and ground state.", "A real form can lie above another if it is made at high pressure or temperature. DFT can also misrank two forms, as r²SCAN puts rutile above anatase, and hcp Co above bcc.", "The gap in r²SCAN is typically 20 to 30% too narrow, by our tests."], "values": {"mean_charges_e": {"Ca": 1.61, "Pb": 2.12, "O": -1.24}, "mean_basin_volumes_Å3": {"Ca": 11.9, "Pb": 13.7, "O": 14.3}}, "structure": {"cell": {"a": 5.91, "b": 8.172, "c": 5.664}, "sites": [["Ca", "4c", 0.0607, 0.25, 0.4819], ["Pb", "4a", 0, 0, 0], ["O", "4c", 0.4406, 0.25, 0.6267], ["O", "8d", 0.1953, 0.5666, 0.6904]], "relaxed_in": "r²SCAN", "starting_structure": "a calculated one from the Materials Project"}, "ground_state": {"method": "r²SCAN", "program": "our DFT code", "energy_above_hull_meV_per_atom": 17, "magnetic_order": "none"}, "notes_on_the_results": {"notes": ["The remaining notes are on the crystal's structure and ground state.", "The crystal lies 17 meV per atom above another structure of this formula, one from OQMD in space group R-3."]}, "run_times": {"this_property": ["Our DFT code, r²SCAN single point with Bader charges (20 atoms, 150 k-points): 31 s on 4 vCPUs (AMD EPYC)."]}}